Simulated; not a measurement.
{"formula": "AcCoRuO6", "space_group": "P312", "property": "relaxed structure and formation energy", "method": {"name": "r²SCAN+U (U = 2.3 eV on Co)", "program": "dft", "known_error": "On oxides and halides with a U in our tests, it missed measured formation enthalpies by 0.03 eV per atom and volumes by 1% on average."}, "notes": ["A learned potential took the relaxation's first steps, and DFT finished it. No distortion of lower symmetry was looked for, except any that an order of spins or orbitals brings, so the crystal may be unstable against one.", "The values with spin–orbit coupling rest on a further run, with no atom moved and the spins started along c. All the others leave it out.", "The hull is built from a list of measured and predicted phases of these elements, in the same method. Most of those were relaxed by a learned potential and then loosely by DFT, which in a few left the potential's cell as it was.", "The energies of the metals with a U, and of O₂, F₂ and Cl₂, each have a shift that is fitted to measured formation enthalpies.", "The states at the Fermi level are averaged over about 0.1 eV.", "Our list of phases has no other structure of this formula, so none was compared.", "Actinium has no stable isotope, so this crystal is radioactive.", "The magnetic orders were compared without spin–orbit coupling, which is strong on Ru, and can change which is lowest.", "r²SCAN+U can choose the wrong magnetic order, or give one to a crystal that really has none."], "caution": "Some of these results are doubtful; see the notes after them.", "structure": {"cell": {"a": 5.058, "c": 5.318}, "sites": [["Co", "1a", 0, 0, 0], ["Ac", "1d", "1/3", "2/3", 0.5], ["Ru", "1e", "2/3", "1/3", 0], ["O", "6l", 0.3288, 0.0477, 0.7997]], "relaxed_in": "r²SCAN+U (U = 2.3 eV on Co)", "before_relaxation": {"source": "a calculated one from the Alexandria database", "space_group": "P312", "cell": {"a": 5.122, "c": 5.314}, "sites": [["Co", "1a", 0, 0, 0], ["Ac", "1d", "1/3", "2/3", 0.5], ["Ru", "1e", "2/3", "1/3", 0], ["O", "6l", 0.3274, 0.046, 0.7979]]}}, "values": {"formation_energy_eV_per_atom": -1.9, "energy_above_hull_meV_per_atom": 10, "band_gap_eV": 0.0, "states_at_fermi_level_per_eV_per_atom": 0.41, "unenhanced_sommerfeld_coefficient_mJ_per_K2_per_mol_of_atoms": 0.97, "density_g_per_cm3": 6.81, "volume_Å3_per_atom": 13.09, "magnetic_order": "ferromagnetic", "kind_of_order_is_decided_in_this_method": true, "net_moment_μB_per_formula_unit": 2.0, "formation_energy_with_spin_orbit_eV_per_atom": -1.901, "band_gap_with_spin_orbit_eV": 0.0, "states_at_fermi_level_with_spin_orbit_per_eV_per_atom": 0.41, "dimensions_of_bonding": 3, "is_polar": false, "nearest_neighbours_Å": {"Co–O": 1.89, "Ru–O": 1.92, "Ac–O": 2.51}, "neighbours": {"Co": "6 O at 1.89 Å [CoO₆ octahedron, angles 80 to 98°]", "Ac": "6 O at 2.51 Å [AcO₆ octahedron, angles 84 to 97°]", "Ru": "6 O at 1.92 Å [RuO₆ octahedron, angles 79 to 98°]", "O": "1 Co at 1.89 Å, 1 Ru at 1.92 Å (Co–O–Ru 100°) and 1 Ac at 2.51 Å"}, "shortest_distances_of_other_pairs_Å": {"Co–Ru": 2.92, "Co–Ac": 3.95, "Ac–Ru": 3.95}, "lowest_mixture_of_other_formulas": [{"formula": "Ac3Ru2O10", "space_group": "C2/m", "share_of_atoms": 0.333, "formation_energy_eV_per_atom": -2.556, "structure_is_by_analogy": true}, {"formula": "Ac4Ru6O19", "space_group": "I23", "share_of_atoms": 0.322, "formation_energy_eV_per_atom": -2.231, "structure_is_by_analogy": true}, {"formula": "Co3O4", "space_group": "Fd-3m", "share_of_atoms": 0.259, "formation_energy_eV_per_atom": -1.309, "structure_is_from": "the Materials Project"}, {"formula": "O2", "share_of_atoms": 0.085}], "energy_above_that_mixture_meV_per_atom": 10}, "notes_on_the_results": {"notes": ["Through its 6 O, Co shares edges with 3 Ru, and corners with 6 Ac. Through its 6 O, Ac shares corners with 6 Co and 6 Ru. Through its 6 O, Ru shares edges with 3 Co, and corners with 6 Ac.", "The formation energy is relative to Co's fitted energy, fcc Ac, hcp Ru and O₂'s fitted energy.", "The Ru ions lie on a symmetry axis and, by a rough count from the net moment, may have their d level partly filled. Uniform strains that split it led to no clearly lower state, but no run started from a Jahn–Teller distortion that alternates from ion to ion. So r²SCAN+U could have missed a gap that needs such a distortion, or an order of the orbitals or charges.", "Occupations of the d shells' natural orbitals, out of 1 for each spin, with U = 2.3 eV on Co: Co, majority 0.99, 0.98 × 2, 0.36 × 2 and minority 0.99, 0.93 × 2, 0.35 × 2.", "The crystal comes out as a metal with its U, which suits insulators: a U favours moments, and an order of charges or orbitals that would open a gap can be missed."]}, "run_times": {"relaxation_and_ground_state": ["The learned potential PET-OMat, first guess at the structure, which DFT may not use (9 atoms): 10 s on 4 vCPUs (Intel Xeon).", "r²SCAN+U single point, 20 runs: from 23 s (9 atoms, 6×6×6 k-mesh, light settings) to 3.0 min (18 atoms, 36 k-points, spin-polarised) on 4 vCPUs (Intel Xeon), summing to 23 min.", "r²SCAN+U single point, 13 runs (spin-polarised): from 17 s (18 atoms, 96 k-points, light settings) to 8.4 min (18 atoms, 600 k-points) on 16 vCPUs, summing to 23 min.", "r²SCAN+U relaxation, 7 runs (spin-polarised): from 30 s (9 atoms, 448 k-points, 2 steps) to 15 min (18 atoms, 192 k-points, 17 steps) on 16 vCPUs, summing to 34 min.", "r²SCAN+U single point with band energies, 3 runs (9 atoms, 1,200 k-points, spin-polarised): from 23 s (bands at 16 k-points) to 44 s (bands at 24 k-points) on 16 vCPUs (AMD EPYC), summing to 1.9 min.", "r²SCAN+U single point with density of states (9 atoms, 6×6×6 k-mesh, 12×12×12 k-mesh for the density of states, spin-polarised): 19 s on 16 vCPUs (AMD EPYC).", "r²SCAN+U+SOC single point with density of states (9 atoms, 6×6×6 k-mesh, 12×12×12 k-mesh for the density of states): 2.7 min on 16 vCPUs (Intel Xeon).", "Together these used 18 vCPU-hours."]}}